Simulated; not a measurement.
{"material": "HfO2 with Sr on 3.12% of the cation sites and W on 3.12% of the cation sites, stress-free", "series": ["Fluorite oxides with 1 Sr on cation sites and 1 W on cation sites, in a cell of 32 formula units, stress-free: the host changes", "HfO2 with 1 X on cation sites and 1 W on cation sites, in a cell of 32 formula units, stress-free: the element X changes", "HfO2 with n Sr on cation sites and n W on cation sites, in a cell of 32 formula units, stress-free: the number n changes"], "method": "Plane-wave PAW DFT in our DFT code, with static nuclei, in a neutral periodic cell of 32 formula units, Hf30SrWO64. Structures were searched with the learned potential PET-MAD, which also proposed the steps, and relaxed on r²SCAN+rVV10's forces at the k-point (¼, ¼, ¼). Values in r²SCAN, PBEsol and LDA are each relaxed again in that functional, on its own lattice, and HSE06's are single points on the r²SCAN+rVV10 structures. Energies, gaps and charges are taken on four k-points that include Γ, after a search for lower electronic states, which also tries spin in the main method, and in the others if the gap is narrow. A gap is between the last filled and the first empty level there, a defect's included. The smooth cutoff is centred at 570 eV, or 510 eV in HSE06. The cell's edges are free and its angles held, but for the monoclinic phase's own. The polar phase's long axis is a, its polar and spacer layers alternate along b, and its polar axis is c. Space groups are those of the pure oxides. Each phase was tested for a plateau by relaxing its atoms further, towards 0.001 eV/Å, and then its cell if they moved, and any fall of over 0.5 meV per formula unit was kept. The cations are in one fixed quasi-random arrangement. Coordinations are Hoppe's effective ones, with their weighted bond lengths. The search for the tetragonal phase leans against forms in which Hf and Zr lose their eighth bond, and of two searches for a sevenfold phase, one that keeps it whole is preferred to one that half collapses. Two cells' levels are lined up by the mean electrostatic potential at their O atoms. There is no vibrational, surface or interface energy.", "known_errors": ["The checks against measurements give mean differences, for r²SCAN+rVV10 unless another method is named. Our marks were set beforehand. A value's is in brackets, and changes between compositions or stresses have to be within 50% of their size, with 80% going the right way.", "The polar phase's lattice constants, against measured ones of HfO2 with Ce, Y or Zr and of ZrO2: 0.6% off on 16 values (mark 1%). This met our marks.", "The HSE06 gap, against a film of Hf0.5Zr0.5O2: 6% too high on 1 value (mark 10%). This met our marks.", "The tetragonal phase's energy over the monoclinic's at 0 K, against the heats of that change in hot HfO2 and ZrO2: 28% too high on 2 values (mark 30%); the change is 98% off. This missed our marks.", "Whether the dopants with which one lab found a high remanent polarisation (Y, La, Sr, Ba, Nd, Sm and Er) favour polar over monoclinic HfO2, at 6.25%, more than those with a low one (Al, Ga, In, Mg, Co and Ni): 42 of 42 pairs go the right way. This met our marks. The order within either group wasn't tested.", "Which way HfO2's phases move with more Y, Sr, Ba, Mg or Ce, against experiment: 5 of 6 go the right way. This met our marks. The wrong one is Mg's.", "Other dopants weren't checked, nor the effects of vacancies or strain.", "VASP's r²SCAN+rVV10 differs by 6% on 23 energies (of 36 meV per formula unit on average).", "In undoped crystals, on 33 energies (of 47 meV per formula unit on average), the differences from the RPA are 6% for r²SCAN+rVV10, 33% for r²SCAN, 13% for PBEsol, 35% for LDA and 50% for HSE06.", "A doped cell's stress-free phases are searched twice, the second time harder. So a lower form may remain.", "Another quasi-random arrangement of the dopants changed 84 energies between phases by 24% on average, and 28 meV per formula unit at most."], "doubts": ["Some of these results are doubtful; see the notes after them."], "energy_over_the_polar_phase_meV_per_formula_unit": {"monoclinic (P2₁/c)": {"r²SCAN+rVV10": -34.6, "r²SCAN": -50.2, "PBEsol": -51.0, "LDA": -40.7, "HSE06": -57.1, "methods_agree_on_the_sign": "yes"}, "antipolar orthorhombic (Pbca)": {"r²SCAN+rVV10": -21.4, "r²SCAN": -16.5, "PBEsol": -18.1, "LDA": -21.0, "HSE06": -13.3, "methods_agree_on_the_sign": "yes"}, "tetragonal (P4₂/nmc)": {"r²SCAN+rVV10": 45.8, "PBEsol": 42.5, "LDA": 37.2, "HSE06": 39.8, "methods_agree_on_the_sign": "yes among these, but there is no value in r²SCAN"}, "non-polar orthorhombic (Pbcn)": {"r²SCAN+rVV10": 47.0, "r²SCAN": 5.1, "PBEsol": 44.2, "HSE06": -16.6, "methods_agree_on_the_sign": "no among these, but there is no value in LDA"}}, "lowest_of_these": {"r²SCAN+rVV10": "monoclinic", "r²SCAN": "monoclinic", "PBEsol": "monoclinic", "LDA": "monoclinic", "HSE06": "monoclinic"}, "r²SCAN+rVV10_over_the_polar_phase_in_two_other_quasi_random_arrangements_searched_once_meV_per_formula_unit": [{"monoclinic": -38.6, "antipolar": -22.9, "tetragonal": 34.3, "Pbcn": 38.0}, {"monoclinic": -39.1, "antipolar": -17.6, "tetragonal": 44.5, "Pbcn": 39.6}], "changes": {"from": "HfO2, stress-free", "the monoclinic (P2₁/c) phase's energy over the polar phase's, in meV per formula unit": {"r²SCAN+rVV10": 9.6, "r²SCAN": 11.5, "PBEsol": 9.8, "LDA": 8.9, "HSE06": 12.2, "methods_agree_on_the_sign": "yes"}, "the antipolar orthorhombic (Pbca) phase's energy over the polar phase's, in meV per formula unit": {"r²SCAN+rVV10": -1.6, "r²SCAN": -0.5, "PBEsol": -1.4, "LDA": -2.4, "HSE06": 0.1, "methods_agree_on_the_sign": "too close to tell"}, "the tetragonal (P4₂/nmc) phase's energy over the polar phase's, in meV per formula unit": {"r²SCAN+rVV10": -35.5, "PBEsol": -32.8, "LDA": -31.1, "HSE06": -37.4, "methods_agree_on_the_sign": "yes among these, but there is no value in r²SCAN"}, "the non-polar orthorhombic (Pbcn) phase's energy over the polar phase's, in meV per formula unit": {"r²SCAN+rVV10": -18.9, "r²SCAN": -15.3, "PBEsol": -18.4, "HSE06": -12.5, "methods_agree_on_the_sign": "yes among these, but there is no value in LDA"}, "the polar phase's gap, in eV": {"r²SCAN+rVV10": -2.22, "r²SCAN": -2.17, "PBEsol": -1.96, "LDA": -2.0, "HSE06": -2.33, "methods_agree_on_the_sign": "yes"}, "the polar phase's last filled and first empty levels, in eV": {"HSE06": [0.13, -2.21]}}, "phases": {"polar orthorhombic (Pca2₁)": {"search": "PET-MAD relaxed 51 starts, of which 51 kept this phase, and r²SCAN+rVV10 refined 2.", "r²SCAN+rVV10": {"a_b_c_A": [5.245, 5.033, 5.06], "volume_per_cation_site_A3": 33.39, "by_element": {"Sr": {"coordination": 6.8, "bond_A": 2.375, "bader_charge_e": 1.59}, "Hf": {"coordination": 6.7, "bond_A": 2.13, "bader_charge_e": 2.73}, "W": {"coordination": 6.3, "bond_A": 1.973, "bader_charge_e": 3.14}, "O": {"coordination": 3.3, "bond_A": 2.122, "bader_charge_e": -1.35}}, "mean_anion_shifts_from_fluorite_A": {"tetragonal_along_a": 0.354, "polar_along_c": 0.283, "antipolar_along_c": 0.284}, "rms_shift_from_the_pure_phase_A": 0.1}, "r²SCAN": {"a_b_c_A": [5.264, 5.045, 5.077]}, "PBEsol": {"a_b_c_A": [5.241, 5.032, 5.059]}, "LDA": {"a_b_c_A": [5.193, 4.992, 5.014]}, "gap_eV": {"r²SCAN+rVV10": 2.76, "r²SCAN": 2.81, "PBEsol": 2.42, "LDA": 2.37, "HSE06": 3.81}}, "monoclinic (P2₁/c)": {"search": "PET-MAD relaxed 51 starts, of which 51 kept this phase, and r²SCAN+rVV10 refined 2.", "r²SCAN+rVV10": {"a_b_c_A": [5.255, 5.103, 5.197], "angles_deg": [90.0, 90.0, 99.1], "volume_per_cation_site_A3": 34.41, "by_element": {"Sr": {"coordination": 6.8, "bond_A": 2.363, "bader_charge_e": 1.58}, "Hf": {"coordination": 6.7, "bond_A": 2.126, "bader_charge_e": 2.72}, "W": {"coordination": 6.3, "bond_A": 1.974, "bader_charge_e": 3.13}, "O": {"coordination": 3.4, "bond_A": 2.122, "bader_charge_e": -1.35}}}, "r²SCAN": {"a_b_c_A": [5.299, 5.129, 5.194], "angles_deg": [90.0, 90.0, 99.3]}, "PBEsol": {"a_b_c_A": [5.272, 5.111, 5.189], "angles_deg": [90.0, 90.0, 99.5]}, "LDA": {"a_b_c_A": [5.211, 5.061, 5.154], "angles_deg": [90.0, 90.0, 99.4]}, "gap_eV": {"r²SCAN+rVV10": 2.66, "r²SCAN": 2.65, "PBEsol": 2.31, "LDA": 2.3, "HSE06": 3.69}, "last_filled_and_first_empty_levels'_shifts_from_the_polar_phase_eV": {"HSE06": [-0.02, -0.14]}}, "antipolar orthorhombic (Pbca)": {"search": "PET-MAD relaxed 51 starts, of which 51 kept this phase, and r²SCAN+rVV10 refined 2.", "r²SCAN+rVV10": {"a_b_c_A": [5.226, 5.005, 5.062], "volume_per_cation_site_A3": 33.1, "by_element": {"Sr": {"coordination": 6.8, "bond_A": 2.384, "bader_charge_e": 1.59}, "Hf": {"coordination": 6.8, "bond_A": 2.133, "bader_charge_e": 2.73}, "W": {"coordination": 6.5, "bond_A": 1.981, "bader_charge_e": 3.14}, "O": {"coordination": 3.4, "bond_A": 2.125, "bader_charge_e": -1.35}}}, "r²SCAN": {"a_b_c_A": [5.237, 5.02, 5.078]}, "PBEsol": {"a_b_c_A": [5.225, 5.004, 5.061]}, "LDA": {"a_b_c_A": [5.184, 4.962, 5.014]}, "gap_eV": {"r²SCAN+rVV10": 2.71, "r²SCAN": 2.72, "PBEsol": 2.38, "LDA": 2.36, "HSE06": 3.77}, "last_filled_and_first_empty_levels'_shifts_from_the_polar_phase_eV": {"HSE06": [0.0, -0.04]}}, "tetragonal (P4₂/nmc)": {"search": "PET-MAD relaxed 51 starts, of which 1 kept this phase, and r²SCAN+rVV10 refined 2.", "r²SCAN+rVV10": {"a_b_c_A": [5.19, 5.081, 5.07], "volume_per_cation_site_A3": 33.43, "by_element": {"Sr": {"coordination": 7.8, "bond_A": 2.431, "bader_charge_e": 1.59}, "Hf": {"coordination": 6.6, "bond_A": 2.133, "bader_charge_e": 2.74}, "W": {"coordination": 4.9, "bond_A": 1.875, "bader_charge_e": 3.11}, "O": {"coordination": 3.2, "bond_A": 2.122, "bader_charge_e": -1.36}}, "rms_shift_from_the_pure_phase_A": 0.27, "share_of_Hf_and_Zr_with_eight_bonds_of_those_that_vacancies_allow": 0.5}, "PBEsol": {"a_b_c_A": [5.184, 5.08, 5.069]}, "LDA": {"a_b_c_A": [5.093, 5.048, 5.039]}, "gap_eV": {"r²SCAN+rVV10": 3.33, "PBEsol": 2.98, "LDA": 2.91, "HSE06": 4.4}, "last_filled_and_first_empty_levels'_shifts_from_the_polar_phase_eV": {"HSE06": [-0.15, 0.45]}}, "non-polar orthorhombic (Pbcn)": {"search": "PET-MAD relaxed 51 starts, of which 51 kept this phase, and r²SCAN+rVV10 refined 3.", "r²SCAN+rVV10": {"a_b_c_A": [5.688, 4.927, 5.2], "volume_per_cation_site_A3": 36.43, "by_element": {"Sr": {"coordination": 6.3, "bond_A": 2.412, "bader_charge_e": 1.61}, "Hf": {"coordination": 5.8, "bond_A": 2.081, "bader_charge_e": 2.73}, "W": {"coordination": 5.6, "bond_A": 1.912, "bader_charge_e": 3.17}, "O": {"coordination": 2.8, "bond_A": 2.072, "bader_charge_e": -1.36}}}, "r²SCAN": {"a_b_c_A": [5.739, 4.921, 5.228]}, "PBEsol": {"a_b_c_A": [5.695, 4.927, 5.199]}, "gap_eV": {"r²SCAN+rVV10": 3.4, "r²SCAN": 3.38, "PBEsol": 3.05, "HSE06": 4.48}, "last_filled_and_first_empty_levels'_shifts_from_the_polar_phase_eV": {"HSE06": [-0.34, 0.33]}}}, "r²SCAN+rVV10_structure_of_the_polar_phase": {"cell_A": [[10.489, 0.0, 0.0], [0.0, 10.065, 0.0], [0.0, 0.0, 10.121]], "fractional_positions": {"Sr": "0.0096 0.0042 0.0012", "Hf": "0.0182 0.0087 0.4995; 0.9831 0.2419 0.2514; 0.9856 0.2396 0.7509; 0.0143 0.5090 0.9988; 0.0150 0.5095 0.5007; 0.9797 0.7452 0.2549; 0.9826 0.7400 0.7481; 0.2340 0.0128 0.2513; 0.2342 0.0075 0.7478; 0.2624 0.2377 0.9925; 0.2668 0.2407 0.5009; 0.2340 0.5077 0.7517; 0.2711 0.7438 0.9959; 0.2661 0.7438 0.5029; 0.5157 0.0092 0.0007; 0.5172 0.0063 0.5001; 0.4886 0.2404 0.2533; 0.4841 0.2391 0.7508; 0.5171 0.5072 0.9986; 0.5176 0.5046 0.5023; 0.4836 0.7442 0.2475; 0.4864 0.7400 0.7486; 0.7348 0.0121 0.2486; 0.7342 0.0091 0.7510; 0.7655 0.2430 0.0017; 0.7691 0.2409 0.5025; 0.7322 0.5116 0.2506; 0.7346 0.5066 0.7486; 0.7671 0.7389 0.9963; 0.7640 0.7426 0.5016", "W": "0.2316 0.5122 0.2488", "O": "0.1395 0.1618 0.1346; 0.1183 0.1476 0.3773; 0.1329 0.1435 0.6215; 0.1319 0.1578 0.8643; 0.0724 0.4229 0.1940; 0.1896 0.4157 0.4181; 0.0692 0.4086 0.6759; 0.1850 0.4140 0.9350; 0.1447 0.6393 0.1309; 0.1170 0.6418 0.3722; 0.1357 0.6421 0.6237; 0.1169 0.6426 0.8760; 0.0748 0.9069 0.2084; 0.1906 0.9151 0.4399; 0.0665 0.9089 0.6802; 0.1980 0.9023 0.9173; 0.3827 0.1173 0.1254; 0.3687 0.1061 0.3759; 0.3842 0.1065 0.6235; 0.3705 0.1005 0.8744; 0.3119 0.3622 0.1928; 0.4349 0.3384 0.4322; 0.3163 0.3399 0.6799; 0.4306 0.3400 0.9313; 0.3785 0.5992 0.1294; 0.3545 0.6012 0.3675; 0.3849 0.6040 0.6216; 0.3699 0.6045 0.8736; 0.3209 0.8448 0.1750; 0.4351 0.8354 0.4288; 0.3210 0.8381 0.6784; 0.4428 0.8338 0.9330; 0.6299 0.1473 0.1256; 0.6179 0.1451 0.3755; 0.6344 0.1439 0.6249; 0.6125 0.1441 0.8762; 0.5649 0.4090 0.1793; 0.6847 0.4087 0.4295; 0.5668 0.4077 0.6795; 0.6805 0.4090 0.9289; 0.6301 0.6449 0.1255; 0.6102 0.6428 0.3759; 0.6339 0.6427 0.6250; 0.6197 0.6436 0.8738; 0.5667 0.9128 0.1828; 0.6843 0.9106 0.4298; 0.5661 0.9096 0.6789; 0.6854 0.9132 0.9326; 0.8700 0.1194 0.1364; 0.8693 0.1055 0.3781; 0.8856 0.1040 0.6247; 0.8545 0.1214 0.8662; 0.8226 0.3530 0.1785; 0.9366 0.3405 0.4315; 0.8194 0.3412 0.6778; 0.9398 0.3370 0.9361; 0.8857 0.6103 0.1242; 0.8632 0.6062 0.3754; 0.8833 0.6045 0.6230; 0.8676 0.5884 0.8736; 0.8189 0.8448 0.1766; 0.9344 0.8362 0.4352; 0.8142 0.8393 0.6780; 0.9246 0.8170 0.9182"}}, "notes_on_the_results": {"doubts": ["The cell that is listed as tetragonal is so only on average. It has distorted with the cell's own period, and only 50% of the Hf and Zr that could have eight bonds keep them. An undistorted tetragonal phase would lie higher.", "In r²SCAN, the tetragonal phase distorted past our own limits for counting it as that phase. It ended 0.32 Å rms from the pure tetragonal phase, with 1 atom over 0.7 Å from its sites, and 36% of the way to the polar phase.", "In LDA, the Pbcn phase relaxed to a structure nearer to the polar phase. It ended 0.09 Å rms from the pure polar phase, with 0 atoms over 0.7 Å from its sites, and 3% of the way to another variant of it."]}, "run_times": ["one phase's search with PET-MAD, and its r²SCAN+rVV10 relaxations in our DFT code, 20 runs (96 atoms): 162 to 792 s each on 8 vCPUs (AMD EPYC 9755, Intel Xeon).", "tighter r²SCAN+rVV10 relaxations of the phases in our DFT code, 15 runs (96 atoms): 61 to 112 s each on 8 vCPUs (AMD EPYC 9755).", "r²SCAN+rVV10 single points in our DFT code, with a search for lower electronic states and Bader charges (96 atoms): 2,578 s on 8 vCPUs (AMD EPYC 9755).", "the phases, bands and saddle relaxed again in r²SCAN, in our DFT code, with steps from PET-MAD (96 atoms): 3,604 s on 8 vCPUs (AMD EPYC 9755).", "tighter r²SCAN relaxations of the phases in our DFT code (96 atoms): 669 s on 8 vCPUs (Intel Xeon Platinum 8124M).", "r²SCAN single points in our DFT code, with a search for lower electronic states (96 atoms): 913 s on 8 vCPUs (AMD EPYC 9755).", "the phases, bands and saddle relaxed again in PBEsol, in our DFT code, with steps from PET-MAD (96 atoms): 1,883 s on 8 vCPUs (AMD EPYC 9755).", "tighter PBEsol relaxations of the phases in our DFT code (96 atoms): 295 s on 8 vCPUs (AMD EPYC 9755).", "PBEsol single points in our DFT code, with a search for lower electronic states (96 atoms): 301 s on 8 vCPUs (AMD EPYC 9755).", "the phases, bands and saddle relaxed again in LDA, in our DFT code, with steps from PET-MAD (96 atoms): 2,584 s on 8 vCPUs (AMD EPYC 9755).", "tighter LDA relaxations of the phases in our DFT code (96 atoms): 247 s on 8 vCPUs (AMD EPYC 9755).", "LDA single points in our DFT code, with a search for lower electronic states (96 atoms): 177 s on 8 vCPUs (AMD EPYC 9755).", "HSE06 single points in our DFT code, with a search for lower electronic states, 2 runs (96 atoms): 82 to 94 s each on one H100.", "r²SCAN+rVV10 single points in our DFT code, with a search for lower electronic states, 3 runs (96 atoms): 267 to 469 s each on 8 vCPUs (AMD EPYC 9755)."]}